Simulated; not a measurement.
{"formula": "TiNb4Ir5", "space_group": "P4/mmm", "property": "optical response and colour of a metal", "method": {"name": "r²SCAN", "program": "dft", "known_error": "In our tests on 21 metals, its reflectance near 633 nm missed the measured one by 4 percentage points in the median, but by 19 to 28 in copper, TiN and AuAl₂, and in an earlier test by 38 in VN."}, "notes": ["The spectrum is that of independent particles, without local fields or spin–orbit coupling. The free electrons' damping isn't calculated, but taken as 0.1 eV. The transitions between bands are smeared by 0.1 eV, and their lifetimes, which would smooth peaks and dips, are left out.", "A reflectance is a flat surface's at normal incidence, and the colour is that of its mirror reflection in daylight. They and ε are means over polarisations. The film is free-standing and has that mean ε, and the sunlight is AM1.5G. The sphere is far smaller than the wavelength, and a value for a range is a mean over photon energy.", "The lowest plasmon is taken as the first energy at which ε₁ rises through zero with an ε₂ under 2, or under 5 if that zero is sharp. The strongest peak of energy loss can lie far higher. Over 8 eV ε₁ often grazes zero, so the plasmon can be many eV wide, and another zero could have counted. Its energy hasn't been tested against measurement."], "values": {"unscreened_plasma_energy_of_free_electrons_eV": 6.3, "least_unscreened_plasma_energy_over_polarisations_eV": 5.27, "polarisation_of_plasmon_and_onset": "across c", "lowest_plasmon_eV": 13.27, "interband_onset_eV": null, "reflectance_percent": {"450 nm": 61, "550 nm": 57, "633 nm": 53, "650 nm": 52}, "permittivity_at_633_nm": {"ε1": 15, "ε2": 26}, "interband_ε2": {"0.5 eV": 71, "0.75 eV": 37, "1 eV": 21, "1.25 eV": 11, "1.5 eV": 13, "2 eV": 27, "3 eV": 26, "5 eV": 14}, "colour_CIELAB": {"L*": 80, "a*": -2, "b*": -4, "C*": 4}, "sunlight_absorbed_by_an_opaque_piece_percent": 38, "daylight_through_a_10_nm_film_percent": 13, "width_of_hyperbolic_range_eV": 0.0, "absorption_of_a_small_sphere_in_water_um2_per_um3": {"400 to 700 nm": 7.8, "700 to 1350 nm": 6.0}, "mean_interband_ε2_from_800_to_2500_nm": 27}, "structure": {"cell": {"a": 2.882, "c": 18.844}, "sites": [["Ti", "1a", 0, 0, 0], ["Nb", "2g", 0, 0, 0.1943], ["Nb", "2g", 0, 0, 0.398], ["Ir", "1d", 0.5, 0.5, 0.5], ["Ir", "2h", 0.5, 0.5, 0.0884], ["Ir", "2h", 0.5, 0.5, 0.2962]], "relaxed_in": "r²SCAN", "starting_structure": "a calculated one from the Alexandria database"}, "ground_state": {"method": "r²SCAN", "program": "dft", "energy_above_hull_meV_per_atom": 5, "magnetic_order": "none"}, "notes_on_the_results": {"notes": ["The free electrons' plasma energy is 6.30 eV (6.8 across c and 5.3 along c). The plasmon is given for light polarised across c, where the crystal conducts best. That polarisation's ε₁ first rises through zero at 1.38 eV, but with an ε₂ of 11 that is too damped to count as a plasmon. The lowest zero that is sharp, or has little loss, is the plasmon at 13.27 eV.", "Up to 8 eV, the mean ε₂ of the transitions between bands has a local peak of 34 at 2.4 eV. For light polarised across c, the ε₂ of the transitions between bands is already over 1 at 0.3 eV, the lowest energy that is looked at, so no onset is given. A clear window, in which it stays under 1 just above the plasmon, is looked for only where the plasmon lies under 5 eV.", "At 633 nm, depending on the polarisation, it reflects 56% across c and 48% along c, a contrast of 8 points.", "Between 0.5 and 5 eV, a small sphere of it in water absorbs with its most prominent peak at 1.36 eV, where its cross-section for each volume is 12 μm² per μm³ and ε is −2.0 + 11i for the polarisation that absorbs most. By 5 eV that cross-section has risen further, to 38. The sphere's plasmon needs ε₁ near −3.5 and a small ε₂.", "From 2.65 eV to 4.56 eV, ε₁ is negative for one polarisation and positive for another, and that is the widest of several such stretches. But to count as hyperbolic it has to be larger in size than ε₂ in both, and no such range is 0.05 eV wide. Within that stretch it comes nearest at 2.80 eV, where ε is −5.0 + 34i across c and 3.6 + 25i along c."]}, "run_times": {"this_property": ["r²SCAN single point with independent-particle optics (10 atoms, 484 k-points, 242-point k-mesh for the optics, 176 bands, k·p interpolation between the k-points): 2.4 min on 4 vCPUs (AMD EPYC)."]}}